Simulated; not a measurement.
{"formula": "TiTaSe4", "space_group": "P2/m", "property": "electric field gradients and quadrupole couplings", "method": {"name": "r²SCAN+rVV10", "program": "dft", "known_error": "In our tests on 74 crystals, 83 quadrupole couplings of various elements lay typically 10% from the measured ones, and within 25% four times in five, though small ones can be far off."}, "notes": ["The gradients are for atoms at rest. Vzz is the tensor's principal value of largest size. A coupling is the size of eQVzz/h, for the isotope's tabulated quadrupole moment Q (Stone, IAEA, INDC(NDS)-0833, 2021). A site's number counts its element's sites in the structure's order.", "Spin–orbit coupling is left out, which can move the gradients at and beside Ta. In our tests it moved some heavy elements' by next to nothing, and Bi's in Bi₂Se₃ by over half."], "caution": "Some of these results are doubtful; see the notes after them.", "structure": {"cell": {"a": 6.102, "b": 3.514, "c": 6.193, "beta": 89.93}, "sites": [["Ti", "1a", 0, 0, 0], ["Ta", "1e", 0.5, 0.5, 0], ["Se", "2m", 0.3308, 0, 0.7428], ["Se", "2n", 0.1644, 0.5, 0.2521]], "relaxed_in": "r²SCAN+rVV10", "starting_structure": "a calculated one from the Materials Project"}, "values": {"sites": {"Ti": {"Vzz_1e21_V_per_m2": -3.13, "asymmetry": 0.24, "Vzz_axis": "along c", "isotope": "49Ti", "quadrupole_coupling_size_MHz": 18.7, "highest_NQR_line_MHz": 3.98}, "Ta": {"Vzz_1e21_V_per_m2": -15.4, "asymmetry": 0.26, "isotope": "181Ta", "quadrupole_coupling_size_MHz": 1181, "highest_NQR_line_MHz": 251}, "Se1": {"Vzz_1e21_V_per_m2": -2.79, "asymmetry": 0.08}, "Se2": {"Vzz_1e21_V_per_m2": -2.74, "asymmetry": 0.11}}}, "ground_state": {"method": "r²SCAN+rVV10", "program": "dft", "energy_above_hull_meV_per_atom": 3, "magnetic_order": "none"}, "notes_on_the_results": {"notes": ["At Ta, Se1 and Se2, a coarser mesh of k-points may change the gradient by up to a quarter, or by 0.04 × 10²¹ V/m² where it is small."]}, "run_times": {"this_property": ["r²SCAN+rVV10 single point with electric field gradients, 2 runs (6 atoms): 15 s (1,408 k-points) and 25 s (2,940 k-points) on 16 vCPUs (AMD EPYC)."]}}